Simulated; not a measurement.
{"formula": "Mg6ZrS8", "space_group": "Fm-3m", "property": "relaxed structure and formation energy", "method": {"name": "r²SCAN", "program": "dft", "known_error": "On compounds other than oxides and halides in our tests, it missed measured formation enthalpies by 0.06 eV per atom and volumes by 1.6% on average. Its competing phases and elements may have used any of our builds. Put on one zero, their energies agreed within 0.13 meV per atom in nine of ten, but about one magnetic run in fifty ended in another state."}, "notes": ["A learned potential took the relaxation's first steps, and DFT finished it. No distortion of lower symmetry was looked for, except any that an order of spins or orbitals brings, so the crystal may be unstable against one.", "The hull is built from a list of measured and predicted phases of these elements, in the same method. Most of those were relaxed by a learned potential and then loosely by DFT, which in a few left the potential's cell as it was.", "In our tests the cohesive energies of 22 transition metals missed by 0.4 eV per atom on average, and a compound carries its elements' errors in proportion.", "A label such as S1 counts that element's sites, in the structure's order.", "The formation energy is relative to hcp Mg, ω-Zr (lower in r²SCAN than its usual form) and orthorhombic S₈.", "Our list of phases has no other structure of this formula, so none was compared.", "The gap in r²SCAN is typically 20 to 30% too narrow, by our tests."], "structure": {"cell": {"a": 10.441}, "sites": [["Mg", "24d", 0, 0.25, 0.25], ["Zr", "4a", 0, 0, 0], ["S", "8c", 0.25, 0.25, 0.25], ["S", "24e", 0.2457, 0, 0]], "relaxed_in": "r²SCAN", "before_relaxation": {"source": "a calculated one, made by putting other elements into a structure from the Materials Project or the Crystallography Open Database and relaxing it with the learned potential PET-OMat", "space_group": "Fm-3m", "cell": {"a": 10.48}, "sites": [["Mg", "24d", 0, 0.25, 0.25], ["Zr", "4a", 0, 0, 0], ["S", "8c", 0.25, 0.25, 0.25], ["S", "24e", 0.2457, 0, 0]]}}, "values": {"formation_energy_eV_per_atom": -1.683, "energy_above_hull_meV_per_atom": 17, "cohesive_energy_eV_per_atom": 4.32, "band_gap_eV": 2.4, "gap_is_direct": false, "least_direct_gap_eV": 2.45, "density_g_per_cm3": 2.88, "volume_Å3_per_atom": 18.97, "magnetic_order": "none", "dimensions_of_bonding": 3, "is_polar": false, "nearest_neighbours_Å": {"Zr–S": 2.57, "Mg–S": 2.61}, "neighbours": {"Mg": "6 S at 2.61 Å [MgS₆ octahedron]", "Zr": "6 S at 2.57 Å [ZrS₆ octahedron]", "S1": "6 Mg at 2.61 Å", "S2": "1 Zr at 2.57 Å and 4 Mg at 2.61 Å"}, "shortest_distances_of_other_pairs_Å": {"Mg–Mg": 3.69, "Mg–Zr": 3.69}, "lowest_mixture_of_other_formulas": [{"formula": "MgS", "space_group": "Fm-3m", "share_of_atoms": 0.8, "formation_energy_eV_per_atom": -1.677, "structure_is_from": "the Materials Project"}, {"formula": "ZrS2", "space_group": "P-3m1", "share_of_atoms": 0.2, "formation_energy_eV_per_atom": -1.793, "structure_is_from": "the Materials Project"}], "energy_above_that_mixture_meV_per_atom": 17}, "notes_on_the_results": {"notes": ["Through its 6 S, Mg shares edges with 8 Mg and 2 Zr, and corners with 6 Mg (Mg–S–Mg 178 to 180°). Through its 6 S, Zr shares edges with 12 Mg.", "No moments survive from a start with parallel spins.", "The band gap is indirect, from Γ to X. The least direct gap lies at Γ."]}, "run_times": {"relaxation_and_ground_state": ["The learned potential PET-MAD, first guess at the structure, which DFT may not use (15 atoms): 13 s on 4 vCPUs (AMD EPYC).", "r²SCAN single point, 2 runs (15 atoms): 7 s (5×5×5 k-mesh) and 8 s (3×3×3 k-mesh, spin-polarised) on 4 vCPUs (AMD EPYC).", "r²SCAN relaxation (15 atoms, 3×3×3 k-mesh, 5 steps): 9 s on 4 vCPUs (AMD EPYC).", "r²SCAN single point with band energies, 2 runs (15 atoms, 3×3×3 k-mesh): 6 s (bands at 6 k-points) and 9 s (bands at 21 k-points) on 4 vCPUs (AMD EPYC).", "Together these used 3.5 vCPU-minutes."]}}